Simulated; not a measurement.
{"title": "First ligand exchange, on Ge(100)-(2×1), with one OH and one H on each dimer, and every OH on the same side of the row: ZrCp(NMe₂)₃ binds at O–H and loses NMe₂ as HNMe₂", "sort": "first ligand exchange", "process": "Steps of this sort occur in a precursor's half-cycle of atomic layer deposition. These molecules and this surface are one of many combinations that were calculated for comparison, and need not be a working process.", "equation": "O–H* + ZrCp(NMe₂)₃ → O–Zr(C₅H₅)(NMe₂)₂* + HNMe₂", "notation": "A star marks what is bound to the surface. Cp is cyclopentadienyl and NMe₂ is dimethylamido.", "surface": "Ge(100)-(2×1), with one OH and one H on each dimer, and every OH on the same side of the row", "molecules": ["ZrCp(NMe₂)₃, (cyclopentadienyl)tris(dimethylamido)zirconium", "HNMe₂, dimethylamine"], "series": [{"series": "on several surfaces: ZrCp(NMe₂)₃ binds at X–H and loses NMe₂ as HNMe₂", "what_changes": "the surface", "here": "Ge(100)-(2×1), with one OH and one H on each dimer, and every OH on the same side of the row"}, {"series": "on Ge(100)-(2×1), with one OH and one H on each dimer, and every OH on the same side of the row: a precursor of Zr binds at O–H and loses NMe₂ as HNMe₂", "what_changes": "the rest of the precursor", "here": "ZrCp(NMe₂)₃"}], "method": {"slab": "The slab was cut from the bulk crystal, with 7 atomic layers and an H-capped back. The lowest 2 layers and their H are held. The best arrangements from annealing with the learned potential PET-MAD-S were at most 0.01 eV lower in DFT. The cell has r²SCAN+rVV10's own lattice constants. For this record DFT relaxed all but the 32 held atoms of the slab's 84 (Ge₅₆H₂₄O₄), in a periodic cell of 11.31 by 11.31 Å at 90° (1.28 nm²) that is 32.5 Å high.", "dft": "Plane-wave PAW DFT in our DFT code, with a cutoff of 540 eV (around which the plane waves fade out), a 2×2 mesh of k-points shifted from Γ by 0.5 and 0.5 of a step, Gaussian smearing of 0.01 eV and a dipole correction. Each gas is one molecule in a box, at the same cutoff. Structures were converged on r²SCAN+rVV10's own forces, to 0.03 eV/Å unless a doubt says otherwise, by our optimiser, in which a learned potential only chooses the next point. Each energy is then a single point with a search for lower electronic states, magnetic ones included. The values in HSE06-D3(BJ), rev-vdW-DF2, RPBE and ωB97M-V are such single points on r²SCAN+rVV10's structures, and not those methods' own minima or saddles. RPBE has no dispersion term, so can put a state that dispersion binds, as it does a large adsorbed molecule, far too high.", "search": "Paths were searched with the potential PET-MAD (PET-MAD-S 1.6, learned from r²SCAN without spin), with D3(BJ) added. From 6 choices of reacting atoms it relaxed 224 poses with the bonds half made, tried to climb from 32 of them to saddles, and drove the bonds from 20 other starts, and found 30 paths, repeats included. The choices were of these sorts: at an OH bonded to one Ge, with that group's own hydrogen; at an OH bonded to one Ge, with that group's own hydrogen, from a start that also touches an OH bonded to one Ge. A second learned potential made 172 further searches for saddles and relaxed 200 poses of the adsorbed gas. The path that is given began as the second potential's proposal. One of the lowest paths was then tried in DFT. A lower path, or another reaction altogether, may exist. Any barrier between the gas and the path's start wasn't searched for in DFT.", "zero_point_terms": "They are harmonic, from the vibrations of 16 atoms at and around the reacting bonds, with all the others held. Each is for r²SCAN+rVV10's own states, and needn't suit a method whose value is between others. None is given for a value whose free molecule isn't wholly among those atoms."}, "known_errors": ["This sort of step missed our check against measurements. Against 4 measured apparent activation energies, of silanes with silica's OH and of water with Al–CH₃, with zero-point terms added, r²SCAN+rVV10 was off by 0.27 eV on average (31% of their mean size), and too low in 2. On the same structures the error was 0.26 eV (30%) in HSE06-D3(BJ), 0.28 eV (33%) in rev-vdW-DF2, 0.48 eV (56%) in RPBE. Of 5 differences over 0.3 eV between those cases, r²SCAN+rVV10 had the right sign in 3, and was off by 0.45 eV (55%) on average. One reference was measured in supercritical CO₂, and one is our slope through two measured rates. No barrier of a metal precursor, or on a nitride, was checked. As a rough test of energies, one molecule's ligand exchanges in r²SCAN+rVV10 released this share of a whole cycle's measured heat, which includes the film's condensation: 72% for Al₂O₃.", "In 97 random steps of this kind, searched with one potential, a second search with twice the tries found a path more than 0.1 eV lower, or one with no barrier, in 16, where barriers averaged 0.9 eV. Three slower ones hadn't ended, and neither search can find a mechanism that wasn't among its routes.", "On our structures, mostly of non-metals, VASP's single points repeated 133 of r²SCAN+rVV10's barriers to 0.008 eV on average (1% of their mean size), and 159 reaction energies to 0.012 eV (1%). A finer k-mesh moved such values by under 0.01 eV on average (under 1%), and by 0.17 eV at most.", "Energies are electronic ones, extrapolated to no smearing, with no zero-point, thermal or entropy terms and no spin–orbit coupling. They hold for this slab and coverage, and the slab's size wasn't varied for this case."], "reacting_bonds": {"site_and_mechanism": "at an OH bonded to one Ge, with that group's own hydrogen, from a start that also touches an OH bonded to one Ge (as the search began, since a pair that it drew together doesn't meet on the path)", "bonds_to_form": ["H84–N97", "Zr85–O83"], "bonds_to_break": ["O83–H84"], "pairs_that_the_search_drew_together": ["Zr85–O73"], "bonds_free_to_break_or_stay": ["Zr85–N97"]}, "outcome": "No barrier was found along this path. DFT followed it downhill to the reacted state. It starts 0.26 eV below the reactants apart, with the gas's nearest atom 2.6 Å from one of the surface's. The gas can also stay whole, as the adsorbed complex, and the barrier from that is unknown. The path's largest rise is from the path's end to the products apart.", "values": [{"quantity": "barrier from the path's start to its end", "definition": "No saddle was found, in r²SCAN+rVV10. The other methods didn't test that.", "eV": {"r²SCAN+rVV10": 0.0}}, {"quantity": "largest rise", "definition": "Each method's own largest rise from one state to a later one, between the reactants and the products, among the states that it calculated, but for the adsorbed complex. In r²SCAN+rVV10 it's from the path's end to the products apart.", "eV": {"r²SCAN+rVV10": 0.82, "HSE06-D3(BJ)": 0.65, "rev-vdW-DF2": 0.67, "RPBE": 0.0, "ωB97M-V": 0.86}, "agreement": "The slab's 4 methods with dispersion span 0.21 eV, or 26% of r²SCAN+rVV10's value.", "zero_point_term_to_add_eV": {"r²SCAN+rVV10": -0.09}}, {"quantity": "adsorption energy", "definition": "The energy of the adsorbed complex less that of the reactants apart. It's negative where the gas binds, before it reacts. Only places near the reacting sites were searched.", "eV": {"r²SCAN+rVV10": -1.06, "HSE06-D3(BJ)": -1.1, "rev-vdW-DF2": -0.98, "RPBE": 0.41, "ωB97M-V": -1.01}, "agreement": "The slab's 4 methods with dispersion agree on the sign, and span 0.12 eV, or 11% of r²SCAN+rVV10's value. RPBE, without dispersion, has the opposite sign to r²SCAN+rVV10."}, {"quantity": "reaction energy", "definition": "The energy of the products apart less that of the reactants apart. It's negative where the step releases energy. The surface after was relaxed from this path's end, and may not be in its lowest form.", "eV": {"r²SCAN+rVV10": -1.52, "HSE06-D3(BJ)": -1.67, "rev-vdW-DF2": -1.39, "RPBE": -0.56, "ωB97M-V": -1.6}, "agreement": "The slab's 4 methods with dispersion agree on the sign, and span 0.28 eV, or 18% of r²SCAN+rVV10's value. RPBE, without dispersion, has the same sign as r²SCAN+rVV10."}, {"quantity": "reaction energy to the lowest product found", "definition": "The same equation's energy, to the lowest product of a separate search over sites and conformers, which a learned potential proposed and DFT relaxed. No path to that product was calculated. This case's series take this value. Its route or site, before it relaxed: at an OH bonded to one Ge, with that group's own hydrogen. In it O81 is bonded to Ge55 and Zr85.", "eV": {"r²SCAN+rVV10": -1.65, "HSE06-D3(BJ)": -1.78, "rev-vdW-DF2": -1.53, "RPBE": -0.75, "ωB97M-V": -1.71}, "agreement": "The slab's 4 methods with dispersion agree on the sign, and span 0.25 eV, or 15% of r²SCAN+rVV10's value. RPBE, without dispersion, has the same sign as r²SCAN+rVV10."}, {"quantity": "reaction energy before anything leaves", "definition": "The energy of the path's end less that of the reactants apart.", "eV": {"r²SCAN+rVV10": -2.34, "HSE06-D3(BJ)": -2.32, "rev-vdW-DF2": -2.06, "RPBE": -0.05, "ωB97M-V": -2.46}, "agreement": "The slab's 4 methods with dispersion agree on the sign, and span 0.40 eV, or 17% of r²SCAN+rVV10's value. RPBE, without dispersion, has the same sign as r²SCAN+rVV10."}, {"quantity": "desorption energy of what leaves", "definition": "The energy of the products apart less that of the path's end. It includes the surface's relaxation afterwards, and no barrier to it was searched for.", "eV": {"r²SCAN+rVV10": 0.82, "HSE06-D3(BJ)": 0.65, "rev-vdW-DF2": 0.67, "RPBE": -0.51, "ωB97M-V": 0.86}, "agreement": "The slab's 4 methods with dispersion agree on the sign, and span 0.21 eV, or 26% of r²SCAN+rVV10's value. RPBE, without dispersion, has the opposite sign to r²SCAN+rVV10.", "zero_point_term_to_add_eV": {"r²SCAN+rVV10": -0.09}}], "states": {"about": "All of these are r²SCAN+rVV10's, unless a key names another method. An atom's number is its place in the cell, and a bonded neighbour is any atom within about 1.3 times the sum of the covalent radii, which at a saddle can be a mere contact. Energies count from the surface before the step, with any arriving gas far away. Stiff vibrations are the harmonic ones above 1300 cm⁻¹, of the atoms around the reacting bonds alone. Bader's charges are left out where their basins were doubtful, and on a slab with covalent bonds between like atoms, where their signs can mislead. Löwdin's are on another scale, and are too positive by the electrons that their orbitals miss, as their mean shows. A slab's gap and edges are those of the whole thin slab at its k-points, surface states and underside included, so they aren't the material's own. Those points omit Γ, so they can overstate even the slab's gap, and serve only to compare states. Where a molecule has no bound empty level, its LUMO is a state of its box. The dipole is the whole cell's, and is positive where its positive end is on top.", "in_order": [{"state": "the surface before the step", "is": "a minimum", "lengths_Å": {"O83–H84": 0.96}, "stiff_vibrations_per_cm": [3789, 3794], "bonded_neighbours_Å": {"O73": "H74 0.96, Ge49 1.80", "O83": "H84 0.96, Ge56 1.80", "H84": "O83 0.96"}, "loewdin_charges_e": {"O73": -0.72, "O83": -0.73, "H84": 0.42, "mean of all atoms": 0.03}, "gap_eV": {"r²SCAN+rVV10": 1.4, "HSE06-D3(BJ)": 1.8}, "band_edges_from_the_vacuum_eV": {"r²SCAN+rVV10": {"highest_filled": -5.07, "lowest_empty": -3.67}, "HSE06-D3(BJ)": {"highest_filled": -5.31, "lowest_empty": -3.5}}, "dipole_e_Å": -0.13}, {"state": "the arriving gas", "is": "a molecule of ZrC₁₁H₂₃N₃", "lengths_Å": {"Zr85–N97": 2.06}, "bonded_neighbours_Å": {"Zr85": "N115 2.06, N97 2.06, N106 2.07, C89 2.54, C90 2.56, C88 2.57, C87 2.59, C86 2.59", "N97": "C98 1.44, C96 1.46, Zr85 2.06"}, "loewdin_charges_e": {"Zr85": 1.32, "N97": -0.41, "mean of all atoms": 0.04}, "homo_lumo_gap_eV": {"r²SCAN+rVV10": 3.54, "HSE06-D3(BJ)": 4.41}}, {"state": "the adsorbed complex", "is": "a minimum off the path, the lowest that was found with the gas whole, which may lie at another site", "energy_eV": -1.06, "lengths_Å": {"Zr85–N97": 2.03, "N106–H82": 1.64, "Zr85–H82": 2.88}, "bonded_neighbours_Å": {"H82": "O81 1.03", "Zr85": "N97 2.03, N115 2.07, N106 2.14, C89 2.52, C88 2.53, C87 2.54, C90 2.55, C86 2.57, C98 2.83", "N97": "C96 1.44, C98 1.46, Zr85 2.03", "N106": "C105 1.45, C107 1.46, Zr85 2.14"}, "loewdin_charges_e": {"H82": 0.35, "Zr85": 1.33, "N97": -0.38, "N106": -0.43, "mean of all atoms": 0.03}, "gap_eV": {"r²SCAN+rVV10": 1.37, "HSE06-D3(BJ)": 1.78}, "dipole_e_Å": 0.13}, {"state": "the path's start", "is": "no minimum, but the point from which DFT's free relaxation began, as the potential's search placed it", "energy_eV": -0.26, "lengths_Å": {"H84–N97": 4.72, "Zr85–O83": 5.28, "O83–H84": 0.96, "Zr85–O73": 5.56, "Zr85–N97": 2.06}}, {"state": "the path's end", "is": "a minimum", "energy_eV": -2.34, "lengths_Å": {"H84–N97": 1.02, "Zr85–O83": 2.03, "O83–H84": 2.44, "Zr85–O73": 4.06, "Zr85–N97": 2.43}, "bonded_neighbours_Å": {"O73": "H74 1.01, Ge49 1.77", "O83": "Ge56 1.75, Zr85 2.03", "H84": "N97 1.02", "Zr85": "O83 2.03, N115 2.11, N106 2.16, N97 2.43, C90 2.54, C89 2.54, C86 2.55, C88 2.56, C87 2.56", "N97": "H84 1.02, C98 1.47, C96 1.48, Zr85 2.43"}, "loewdin_charges_e": {"O73": -0.73, "O83": -0.74, "H84": 0.32, "Zr85": 1.42, "N97": -0.33, "mean of all atoms": 0.03}, "gap_eV": {"r²SCAN+rVV10": 1.29, "HSE06-D3(BJ)": 1.77}, "dipole_e_Å": 0.25}, {"state": "the surface after the step", "is": "a minimum", "lengths_Å": {"Zr85–O83": 1.95, "Zr85–O73": 4.05}, "stiff_vibrations_per_cm": [2973], "bonded_neighbours_Å": {"O73": "H74 1.00, Ge49 1.78", "O83": "Ge56 1.77, Zr85 1.95", "Zr85": "O83 1.95, N115 2.05, N106 2.11, C86 2.52, C87 2.53, C90 2.56, C88 2.56, C89 2.57, C105 2.87"}, "loewdin_charges_e": {"O73": -0.73, "O83": -0.69, "Zr85": 1.41, "mean of all atoms": 0.03}, "gap_eV": {"r²SCAN+rVV10": 1.38, "HSE06-D3(BJ)": 1.79}, "band_edges_from_the_vacuum_eV": {"r²SCAN+rVV10": {"highest_filled": -4.69, "lowest_empty": -3.31}, "HSE06-D3(BJ)": {"highest_filled": -4.91, "lowest_empty": -3.12}}, "dipole_e_Å": 0.13}, {"state": "the leaving gas", "is": "a molecule of C₂H₇N", "lengths_Å": {"H84–N97": 1.01}, "bonded_neighbours_Å": {"H84": "N97 1.01", "N97": "H84 1.01, C98 1.45, C96 1.45"}, "loewdin_charges_e": {"H84": 0.31, "N97": -0.41, "mean of all atoms": 0.04}, "homo_lumo_gap_eV": {"r²SCAN+rVV10": 5.15, "HSE06-D3(BJ)": 5.6}}]}, "structures": {"about": "Positions in Å of the reacting groups and the atoms that hold them, with the vacuum along +z. The slab is periodic in its plane, so two bonded atoms may be printed a cell apart. The minima and saddles are r²SCAN+rVV10's.", "the path's start": "Ge49 6.16 5.08 15.27; Ge56 3.41 2.33 15.25; O73 5.61 5.49 16.94; H74 4.85 4.93 17.17; O83 3.19 3.09 16.88; H84 2.71 2.53 17.50; Zr85 3.88 4.06 22.03; C86 4.85 2.04 20.74; C87 5.16 1.82 22.11; C88 6.06 2.81 22.53; C89 6.31 3.66 21.42; C90 5.58 3.17 20.31; H91 4.18 1.45 20.14; H92 4.76 1.03 22.73; H93 6.48 2.93 23.52; H94 6.97 4.52 21.41; H95 5.56 3.60 19.32; C96 1.09 3.81 22.61; N97 2.17 2.93 22.18; C98 1.73 1.56 22.17; H99 0.23 3.76 21.93; H100 0.73 3.55 23.62; H101 1.41 4.86 22.64; H102 0.94 1.39 21.43; H103 1.33 1.26 23.15; H104 2.56 0.89 21.94; C105 2.33 5.76 19.81; N106 3.43 5.59 20.73; C107 4.46 6.59 20.52; H108 1.85 6.75 19.93; H109 2.65 5.68 18.76; H110 1.56 5.00 19.98; H111 4.82 6.60 19.48; H112 4.10 7.60 20.77; H113 5.32 6.40 21.17; C114 4.08 6.40 24.19; N115 4.01 5.00 23.88; C116 4.12 4.19 25.07; H117 5.02 6.67 24.70; H118 3.26 6.70 24.87; H119 3.99 7.01 23.28; H120 5.08 4.33 25.59; H121 3.32 4.43 25.80; H122 4.03 3.12 24.84", "the path's end": "Ge49 6.24 5.07 15.32; Ge56 3.36 2.31 15.32; O73 6.03 5.45 17.04; H74 5.12 5.24 17.41; O83 2.88 2.81 16.93; H84 1.51 1.11 18.01; Zr85 3.08 3.35 18.87; C86 4.54 1.33 19.41; C87 4.14 1.86 20.67; C88 4.74 3.13 20.81; C89 5.50 3.39 19.65; C90 5.38 2.27 18.79; H91 4.24 0.37 19.00; H92 3.50 1.37 21.38; H93 4.62 3.80 21.65; H94 6.06 4.29 19.43; H95 5.83 2.19 17.81; C96 0.08 2.48 18.37; N97 1.28 1.73 18.79; C98 0.95 0.87 19.94; H99 -0.70 1.80 18.03; H100 -0.27 3.07 19.21; H101 0.34 3.14 17.54; H102 0.06 0.26 19.73; H103 0.75 1.49 20.81; H104 1.79 0.21 20.15; C105 2.93 5.88 16.95; N106 3.57 5.32 18.12; C107 3.92 6.40 19.04; H108 2.08 6.52 17.22; H109 3.62 6.51 16.37; H110 2.56 5.08 16.30; H111 4.63 7.10 18.57; H112 3.04 6.98 19.34; H113 4.39 6.01 19.94; C114 0.94 5.29 19.93; N115 1.85 4.24 20.34; C116 1.65 3.98 21.74; H117 1.12 6.23 20.48; H118 -0.11 5.02 20.10; H119 1.04 5.52 18.86; H120 1.84 4.88 22.35; H121 0.61 3.67 21.96; H122 2.31 3.19 22.10"}, "run_times": ["search for the step's paths with the learned potential PET-MAD and D3(BJ) (122 atoms): 6,564 s on 16 vCPUs (AMD EPYC).", "first guesses at the step's saddles with the learned potential PET-MAD and D3(BJ) (122 atoms): 785 s on 16 vCPUs (AMD EPYC).", "searches for saddles and their ends with a learned potential, and not DFT, 3 runs (122 atoms): 23 to 162 s each on one shared H100.", "turning groups about their bonds, with no energies: 3 s on 4 vCPUs (AMD EPYC).", "relaxations with a learned potential, and not DFT, 2 runs (112 to 122 atoms): 18 to 55 s each on one shared H100.", "checks of the proposed structures with the learned potential PET-MAD and D3(BJ), 2 runs (122 atoms): 85 to 297 s each on 8 vCPUs (AMD EPYC).", "r²SCAN+rVV10 relaxation in our DFT code, with the learned potential PET-MAD choosing the steps, 11 runs (84 to 122 atoms): 90 to 1,112 s each on 16 vCPUs (AMD EPYC, Intel Xeon).", "r²SCAN+rVV10 single point in our DFT code, with a search for lower electronic states, 13 runs (84 to 122 atoms): 132 to 946 s each on 16 vCPUs (AMD EPYC, Intel Xeon, Intel Xeon 6975P-C).", "r²SCAN+rVV10 relaxation of a molecule in our DFT code, with the learned potential PET-MAD choosing the steps (38 atoms): 38 s on 16 vCPUs (AMD EPYC).", "r²SCAN+rVV10 single point of a molecule in our DFT code, with a search for lower electronic states (38 atoms): 39 s on 16 vCPUs (AMD EPYC).", "r²SCAN+rVV10 search for saddles and their ends in our DFT code, with the learned potential PET-MAD choosing the steps (122 atoms): 664 s on 16 vCPUs (AMD EPYC).", "search for the lowest product with the learned potential PET-MAD and D3(BJ) (122 atoms): 793 s on 16 vCPUs (AMD EPYC).", "r²SCAN+rVV10 relaxation of a molecule in our DFT code, with the learned potential PET-MAD choosing the steps, 2 runs (10 atoms): 22 to 26 s each on 8 vCPUs (AMD EPYC).", "r²SCAN+rVV10 single point of a molecule in our DFT code, with a search for lower electronic states, 2 runs (10 atoms): 19 to 25 s each on 8 vCPUs (AMD EPYC).", "rev-vdW-DF2 single point in our DFT code, with a search for lower electronic states, 2 runs (84 to 112 atoms): 105 to 153 s each on 16 vCPUs (AMD EPYC).", "RPBE single point in our DFT code, with a search for lower electronic states, 2 runs (84 to 112 atoms): 109 to 363 s each on 16 vCPUs (AMD EPYC, Intel Xeon).", "HSE06-D3(BJ) single point in our DFT code, with a search for lower electronic states (112 atoms): 1,583 s on 16 vCPUs (Intel Xeon).", "a run of our DFT code that needed more memory, 3 runs (84 to 112 atoms): 916 to 2,145 s each on 16 vCPUs (AMD EPYC, AMD EPYC 9R45, Intel Xeon).", "ωB97M-V single point in our DFT code, with a search for lower electronic states (112 atoms): 2,062 s on 32 vCPUs (AMD EPYC).", "rev-vdW-DF2 single point of a molecule in our DFT code, with a search for lower electronic states (38 atoms): 43 s on 16 vCPUs (Intel Xeon).", "RPBE single point of a molecule in our DFT code, with a search for lower electronic states (38 atoms): 23 s on 16 vCPUs (Intel Xeon).", "HSE06-D3(BJ) single point of a molecule in our DFT code, with a search for lower electronic states (38 atoms): 10 s on one H200.", "ωB97M-V single point of a molecule in our DFT code, with a search for lower electronic states (38 atoms): 20 s on one H200.", "rev-vdW-DF2 single point of a molecule in our DFT code, with a search for lower electronic states (10 atoms): 20 s on 8 vCPUs (AMD EPYC).", "RPBE single point of a molecule in our DFT code, with a search for lower electronic states (10 atoms): 13 s on 8 vCPUs (AMD EPYC).", "HSE06-D3(BJ) single point of a molecule in our DFT code, with a search for lower electronic states (10 atoms): 24 s on 8 vCPUs (AMD EPYC).", "ωB97M-V single point of a molecule in our DFT code, with a search for lower electronic states (10 atoms): 57 s on 8 vCPUs (AMD EPYC).", "HSE06-D3(BJ) single point in our DFT code, with a search for lower electronic states (84 atoms): 25 s on one H200.", "ωB97M-V single point in our DFT code, with a search for lower electronic states (84 atoms): 70 s on one H100.", "rev-vdW-DF2 single points on 3 structures in our DFT code, with a search for lower electronic states (122 atoms): 905 s on 16 vCPUs (Intel Xeon).", "RPBE single points on 3 structures in our DFT code, with a search for lower electronic states (122 atoms): 693 s on 16 vCPUs (Intel Xeon).", "HSE06-D3(BJ) single points on 3 structures in our DFT code, with a search for lower electronic states (122 atoms): 4,700 s on 16 vCPUs (Intel Xeon).", "ωB97M-V single points on 3 structures in our DFT code, with a search for lower electronic states (122 atoms): 16,947 s on 32 vCPUs (Intel Xeon).", "r²SCAN+rVV10 force constants by finite differences in our DFT code, 5 runs (38 to 122 atoms): 596 to 2,895 s each on 16 vCPUs (AMD EPYC, Intel Xeon).", "r²SCAN+rVV10 force constants by finite differences in our DFT code (10 atoms): 162 s on 8 vCPUs (AMD EPYC)."]}